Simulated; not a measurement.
{"formula": "CaCo2Ge2", "space_group": "I4/mmm", "property": "pair of antisites", "of": {"defect": "two of Ca, Co and Ge on each other's sites", "charge": 0}, "method": {"name": "r²SCAN supercell, relaxed in a fixed cell", "program": "dft", "known_error": "It wasn't checked against measurement; in our tests larger cells changed it by up to 0.52 eV, and may change it by more where the two atoms aren't neighbours or leave their sites."}, "caution": "Some of these results are doubtful; see the notes after them.", "structure": {"cell": {"a": 3.946, "c": 10.279}, "sites": [["Ca", "2a", 0, 0, 0], ["Co", "4d", 0, 0.5, 0.25], ["Ge", "4e", 0, 0, 0.368]], "relaxed_in": "r²SCAN", "starting_structure": "a calculated one from the Materials Project"}, "values": {"energy_to_exchange_two_nearby_atoms_eV": null}, "ground_state": {"method": "r²SCAN", "program": "dft", "energy_above_hull_meV_per_atom": 0, "magnetic_order": "antiferromagnetic", "kind_of_order_is_decided_in_this_method": false}, "notes_on_the_results": {"notes": ["Those differ slightly, which adds to the error of any difference between the runs, and can by itself fail a check.", "Its energy isn't settled. It changes the moments of atoms over 5.1 Å away by up to 1.0 μB, so the supercell has left the crystal's magnetic state. In a supercell of 80 atoms that repeats every 11.2 Å, the calculation gave 2.43 eV for the exchange of Co–Ge (2.32 Å). The cell's net moment changed by 4.89 μB. A lone swap's energy in this crystal may be very different, so nothing here counts as a value. A learned potential (PET-OMat) gave DFT its first guess. Ca–Co (3.24 Å) doesn't count, since on relaxing one of the two atoms goes back to its own site.", "The remaining notes are on the crystal's structure and ground state.", "The magnetic order is undecided, since the lowest states are too close to rank with confidence. DFT often gives a metal weak moments that the real one lacks, so this one's may not be real."]}, "run_times": {"this_property": ["The learned potential PET-OMat, relaxations of a supercell with an antisite pair, 2 runs (80 atoms): 50 s (1 defect position) and 62 s (3 defect positions) on 16 vCPUs (AMD EPYC).", "r²SCAN relaxation in a fixed cell, 3 runs (80 atoms, 16 k-points, spin-polarised): from 83 min (5 steps) to 3.3 h (10 steps) on 16 vCPUs (AMD EPYC), summing to 7.5 h.", "r²SCAN single point, 6 runs (spin-polarised): from 27 s (10 atoms, 1,176 k-points) to 24 min (80 atoms, 147 k-points) on 16 vCPUs (AMD EPYC), summing to 47 min.", "r²SCAN single point (10 atoms, 128 k-points, spin-polarised): 12 s on 4 vCPUs (AMD EPYC).", "r²SCAN single point, 2 runs (80 atoms, 147 k-points, spin-polarised): 26 to 27 min each on 32 vCPUs (Intel Xeon).", "r²SCAN relaxation in a fixed cell, 5 runs (80 atoms, 16 k-points, spin-polarised): from 3.8 min (4 steps) to 16 min (22 steps) on 16 vCPUs (AMD EPYC), summing to 42 min.", "Together these used 172 vCPU-hours.", "Its runs, timed or not, include those on the perfect crystal."]}}